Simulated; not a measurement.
{"subject": "A step of wet etching: the Ge–Ge bond of GeH(GeH₃)₂–GeH₃, attacked in water by HF₂⁻, with 3 further water molecules", "context": "The cluster is a free molecule that stands for one site of germanium, with no lattice to hold it. The etchant is met in buffered and dilute HF. Clusters and etchants are crossed systematically, so this needn't be a workable etch, and one step's rate isn't a film's etch rate.", "cluster_smiles": "[GeH3][GeH:1]([GeH3])[GeH3:2]", "etchant_smiles": "[F-:3].F", "numbered_atoms": "1 is the centre, 2 leaves it, and 3 or an atom like it attacks. Protons on N, O, S and halogens are free to move, so the names are of the starting forms.", "total_charge": -1, "method": {"search": "A learned potential (OrbMol-v2), with a correction for the solvent that we fitted to DFT, searched at random for the complexes, intermediates and saddles, with protons passing directly or by way of the other molecules. It kept only paths on which the named etchant breaks the named bond, though a water may bind the centre too, and which leave the cluster's other bonds whole. So an attack by another of the molecules, on another bond or on a capping group may be faster. Most of that search ran on a quicker network that we taught to copy the potential, which then refined the lowest. All structures are closed shells, so no path by way of radicals, or of the solid's own electrons and holes, was searched.", "structures_and_vibrations": "B3LYP-D4 in PySCF, in a C-PCM continuum of water with SMD's radii (but at least 2 Å for metals), then converged the lowest candidates, followed each saddle downhill to both its ends by relaxations in short steps, and gave the vibrations, by differences of its forces. Its basis is def2-SVP on H to F, and def2-TZVP on heavier atoms without the main groups' f functions, with diffuse functions on N, chalcogens and halogens. Every structure, vibration and energy here is from DFT or beyond. ", "energies": "Final energies are single points by PySCF, in the def2-TZVPD basis with density fitting, in SMD's continuum of water at 25 °C, with SMD18's radii for Br and I and at least 2 Å for each metal. Elements past Kr have def2's scalar-relativistic core potentials, and there is no other relativity, no spin–orbit coupling and no counterpoise correction. The second continuum is C-PCM, with 1.2 times the van der Waals radii (1.32 Å for H, and at least 2.4 Å for metals) and no surface tensions. The values in a vacuum are on the same structures. There most ions with two or more negative charges don't bind their last electrons, which only the basis holds in. CCSD(T) is a composite estimate of its basis limit in a vacuum, with ωB97M-V's solvation energy added: Hartree–Fock in quadruple zeta, MP2's correlation extrapolated from triple and quadruple zeta (both by PySCF), and Psi4's DLPNO-CCSD(T) less its local MP2 in triple zeta, with its normal cut-offs, but for a tight one on pairs and looser ones on triples. The bases are jun-cc-pV(n+d)Z for H, B to F and Al to Cl, cc-pwCVnZ for the d block, and aug-cc-pwCVnZ less its highest diffuse shell for the heavier p block, with core potentials from Cu on. The d block's outer cores and the heavier p block's d shells are correlated, and other cores are frozen. On 14 small reactions of ours, the local approximation was 0.014 eV (0.6% of their mean size) from canonical CCSD(T) on average, and at most 0.04 eV (3%), and bound every complex a little too weakly. ωB97M-V was repeated in def2-QZVPPD, as a check of the basis. Psi4 repeated ωB97M-V as a second code, with PCMSolver's IEF-PCM on the same spheres, in the median of five tilings. It began from PySCF's orbitals in a small basis, and took from PySCF SMD's surface tensions and any core potentials' integrals.", "charges_and_bond_orders": "Charges, Wiberg's bond orders (both in intrinsic atomic orbitals) and frontier levels are ωB97M-V's in SMD. Atoms are numbered by their lines in that point's own structure, and angles are in degrees.", "free_energies": "A free energy adds to each method's energy the zero-point and thermal terms of a rigid rotor and harmonic oscillator, with Grimme's free-rotor entropy for soft modes, at 1 mol/L. Each state is the lowest arrangement that was found for it, with no symmetry number or entropy of conformers, so values are for one bond. Changes of conformer and of hydrogen bonds, the moves of protons away from an intermediate's centre or within the reactants' and products' complexes, and a metal's uptake of water are all taken to be fast.", "barriers_and_rates": "The barrier is the largest rise in free energy along the path, from the separate reactants, their complex, or any intermediate that is reached before that rise's top. B3LYP-D4, with estimated thermal terms, judges which minima off the path are so reached. But where such a minimum seemed deep enough to raise the barrier, and its way in lay within about 30 kJ/mol of that top, ωB97M-V at 25 °C settles it for all methods. Every method's barrier is along the path that is lowest by ωB97M-V, which needn't be its own lowest. Rates are Eyring's, with no tunnelling or recrossing. The continuum is that of pure water at 25 °C at every temperature, which is a rough stand-in for a hot or concentrated bath, and its own entropy is counted in the energy. Bringing molecules together costs a gas's entropy here, so a barrier from the separate reactants probably grows too fast with temperature, by roughly 15 kJ/mol in 100 K, and these rates give no reliable activation energy."}, "known_errors": "These calculations missed their check against measurements, in every method. On 31 measured rates of molecules in water, ωB97M-V's barriers are 13 kJ/mol (17%) off on average, which is over a hundredfold in rate. It orders 49 of 53 clearly different pairs of molecules' rates rightly, but its differences are about as far off as the measured ones are large. Against 19 etch rates of Si, Ge and their compounds, each taken as one site's barrier, it's 27 kJ/mol (30%) off, and orders only 16 of 21 clear pairs rightly, so it doesn't predict selectivities. Its 22 activation energies are 30 kJ/mol (51%) too low on average. No molecule tested an oxidation, fluoride's attack on Si, or any bond of Si or Ge but Si–O, and nothing tested HfO₂, ZrO₂, a low-k film or any III–V compound but AlN. For bonds of Ge, ωB97M-V rightly makes SiGe slower than Si in TMAH, but with a barrier 40 kJ/mol (46%) too high. That of Ge in H₂O₂ is 57 (83%) too high, which wrongly makes it slower than Si there, though it really etches far faster. In our own tests, three new searches in place of the one, with an earlier and less thorough way of following them up, moved 102 barriers by 4 kJ/mol (6%) on average, 13 of them by over 10, and by at most 26. Converging and vibrating the structures again in a triple-zeta basis on every atom moved 21 smaller cases' barriers by 1.2 kJ/mol (1.4%) on average, and by at most 4. The forces leave out the grid's response. Adding it, on a finer grid, moved 34 structures' free energies by 0.3 kJ/mol on average (0.4% of a typical barrier), and by at most 3.", "separate_reactants": {"about": "The zero of every level is the cluster alone at 1 mol/L, and the etchant together with its waters at 1 mol/L, each in the continuum. The etchant's waters are arranged as in a further search, for forms with fewer hydrogen bonds, whose softer vibrations lower the free energy. ", "cluster": {"centre": "Ge2", "centre's_charge": 0.02, "centre's_neighbours": [{"atoms": "Ge2–Ge4", "group": "GeH₃, which leaves", "length_ang": 2.438, "bond_order": 0.99, "charge": 0.28}, {"atoms": "Ge2–Ge1", "group": "GeH₃", "length_ang": 2.437, "bond_order": 0.99, "charge": 0.28, "angle_from_the_leaving_atom": 110}, {"atoms": "Ge2–Ge3", "group": "GeH₃", "length_ang": 2.438, "bond_order": 0.99, "charge": 0.28, "angle_from_the_leaving_atom": 110}, {"atoms": "Ge2–H8", "group": "H", "length_ang": 1.548, "bond_order": 0.96, "charge": -0.07, "angle_from_the_leaving_atom": 109}], "highest_filled_eV": -9.278, "lowest_empty_eV": 1.232}, "etchant_with_its_waters": {"molecules": "HF₂⁻ + 3 H₂O", "highest_filled_eV": -11.33, "imaginary_modes_counted_as_real_per_cm": ["52i"]}}, "mechanism": "direct: no adduct of the new group was found to lie on the path", "lowest_path_found": [{"point": "the reactants' complex", "molecules": "Ge₄H₁₀ + HF₂⁻ + 3 H₂O", "free_energy_at_25_C_kJ_per_mol": {"ωB97M-V": 36.5, "PBE0-D3(BJ)": 33.4, "r²SCAN-D4": 32.8, "LC-ωPBE-D3(BJ)": 36.0, "ωB97M-V in C-PCM": 47.6}, "energy_without_thermal_terms_by_ωB97M-V_kJ_per_mol": -28.7, "centre": "Ge2", "centre's_charge": 0.01, "centre's_neighbours": [{"atoms": "Ge2–Ge4", "group": "GeH₃, which leaves", "length_ang": 2.439, "bond_order": 0.99, "charge": 0.28}, {"atoms": "Ge2–Ge1", "group": "GeH₃", "length_ang": 2.439, "bond_order": 0.99, "charge": 0.28, "angle_from_the_leaving_atom": 112}, {"atoms": "Ge2–Ge3", "group": "GeH₃", "length_ang": 2.437, "bond_order": 0.99, "charge": 0.28, "angle_from_the_leaving_atom": 111}, {"atoms": "Ge2–H13", "group": "H", "length_ang": 1.55, "bond_order": 0.96, "charge": -0.06, "angle_from_the_leaving_atom": 108}]}, {"point": "saddle 1", "what": "Between the two ends of its descents, Ge2–F6 forms, Ge2–Ge4 breaks and H20 moves from F5 to Ge4.", "unstable_mode_per_cm": "50i", "that_mode_mostly_changes": ["Ge2–Ge4"], "free_energy_at_25_C_kJ_per_mol": {"ωB97M-V": 166.0, "PBE0-D3(BJ)": 173.2, "r²SCAN-D4": 163.4, "LC-ωPBE-D3(BJ)": 187.3, "ωB97M-V in C-PCM": 166.0}, "energy_without_thermal_terms_by_ωB97M-V_kJ_per_mol": 99.1, "centre": "Ge2", "centre's_charge": 0.48, "centre's_neighbours": [{"atoms": "Ge2–Ge4", "group": "GeH₃, which leaves", "length_ang": 3.15, "bond_order": 0.27, "charge": -0.26}, {"atoms": "Ge2–Ge1", "group": "GeH₃", "length_ang": 2.438, "bond_order": 0.97, "charge": 0.28, "angle_from_the_leaving_atom": 84}, {"atoms": "Ge2–Ge3", "group": "GeH₃", "length_ang": 2.442, "bond_order": 0.96, "charge": 0.28, "angle_from_the_leaving_atom": 82}, {"atoms": "Ge2–F6", "group": "F", "length_ang": 1.926, "bond_order": 0.43, "charge": -0.64, "hydrogen_bonds_accepted": 1, "angle_from_the_leaving_atom": 178}, {"atoms": "Ge2–H13", "group": "H", "length_ang": 1.53, "bond_order": 0.94, "charge": -0.07, "angle_from_the_leaving_atom": 85}], "other_changing_bonds": [{"atoms": "Ge4–H20", "length_ang": 2.192, "bond_order": 0.2}, {"atoms": "F5–H20", "length_ang": 0.993, "bond_order": 0.61}]}, {"point": "the products' complex", "molecules": "Ge₃H₇F₂⁻ + GeH₄ + 3 H₂O", "free_energy_at_25_C_kJ_per_mol": {"ωB97M-V": 49.1, "PBE0-D3(BJ)": 72.2, "r²SCAN-D4": 55.5, "LC-ωPBE-D3(BJ)": 60.6, "ωB97M-V in C-PCM": 52.8}, "energy_without_thermal_terms_by_ωB97M-V_kJ_per_mol": -15.3, "centre": "Ge2", "centre's_charge": 0.64, "centre's_neighbours": [{"atoms": "Ge2–Ge4", "group": "GeH₄, which leaves", "length_ang": 4.61, "bond_order": 0, "charge": 0.39}, {"atoms": "Ge2–Ge1", "group": "GeH₃", "length_ang": 2.438, "bond_order": 0.96, "charge": 0.25}, {"atoms": "Ge2–Ge3", "group": "GeH₃", "length_ang": 2.434, "bond_order": 0.96, "charge": 0.26}, {"atoms": "Ge2–F5", "group": "F", "length_ang": 2.18, "bond_order": 0.25, "charge": -0.66, "hydrogen_bonds_accepted": 2}, {"atoms": "Ge2–F6", "group": "F", "length_ang": 1.928, "bond_order": 0.43, "charge": -0.69, "hydrogen_bonds_accepted": 0}, {"atoms": "Ge2–H13", "group": "H", "length_ang": 1.542, "bond_order": 0.93, "charge": -0.1}]}], "barrier": {"at_25_C_kJ_per_mol": {"ωB97M-V": 166.0, "PBE0-D3(BJ)": 173.2, "r²SCAN-D4": 163.4, "LC-ωPBE-D3(BJ)": 187.3, "ωB97M-V in C-PCM": 166.0}, "range_over_the_methods_kJ_per_mol": 23.9, "that_range_as_percent_of_ωB97M-V's_barrier": 14, "by_ωB97M-V_it_runs": "from the separate reactants to saddle 1", "its_parts_by_ωB97M-V_kJ_per_mol": {"energy_in_a_vacuum": 42.8, "the_continuum": 56.4, "zero_point_energy": 5.4, "thermal_enthalpy": -1.6, "minus_T_times_entropy": 63.1}, "the_same_rise_by_the_structures'_B3LYP-D4_kJ_per_mol": 185.0, "the_same_rise_in_repeats_kJ_per_mol": {"ωB97M-V/def2-QZVPPD": 167.2, "ωB97M-V by Psi4": 165.9}}, "rates": [{"celsius": 25, "barrier_by_ωB97M-V_kJ_per_mol": 166.0, "log10_of_the_rate_per_second_with_1_mol_per_L_of_etchant": {"ωB97M-V": -16.3, "PBE0-D3(BJ)": -17.6, "r²SCAN-D4": -15.8, "LC-ωPBE-D3(BJ)": -20.0, "ωB97M-V in C-PCM": -16.3}, "log10_of_the_dilute_rate_constant_from_the_separate_reactants_by_ωB97M-V_L_per_mol_s": -16.3}, {"celsius": 80, "barrier_by_ωB97M-V_kJ_per_mol": 177.0, "log10_of_the_rate_per_second_with_1_mol_per_L_of_etchant": {"ωB97M-V": -13.3, "PBE0-D3(BJ)": -14.4, "r²SCAN-D4": -12.9, "LC-ωPBE-D3(BJ)": -16.5, "ωB97M-V in C-PCM": -13.3}}], "another_path": {"mechanism": "direct: no adduct of the new group was found to lie on the path", "points": ["the reactants' complex", {"point": "held point 1", "what": "No lower saddle was found for this part, in which Ge2–F5 forms and Ge2–Ge4 breaks. In its place this is the structure relaxed with Ge2–Ge4 held apart, from which DFT falls to the bonded side when it's let go.", "force_left_on_that_bond_eV_per_ang": 0.13, "free_energy_at_25_C_kJ_per_mol": {"ωB97M-V": 161.5, "PBE0-D3(BJ)": 169.3, "r²SCAN-D4": 163.2, "LC-ωPBE-D3(BJ)": 183.6, "ωB97M-V in C-PCM": 160.6}, "energy_without_thermal_terms_by_ωB97M-V_kJ_per_mol": 105.3, "centre": "Ge2", "centre's_charge": 0.59, "centre's_neighbours": [{"atoms": "Ge2–Ge4", "group": "GeH₃, which leaves", "length_ang": 4.396, "bond_order": 0, "charge": -0.42}, {"atoms": "Ge2–Ge1", "group": "GeH₃", "length_ang": 2.439, "bond_order": 0.97, "charge": 0.29, "angle_from_the_leaving_atom": 81}, {"atoms": "Ge2–Ge3", "group": "GeH₃", "length_ang": 2.445, "bond_order": 0.97, "charge": 0.27, "angle_from_the_leaving_atom": 74}, {"atoms": "Ge2–F5", "group": "F", "length_ang": 1.849, "bond_order": 0.55, "charge": -0.59, "hydrogen_bonds_accepted": 1, "angle_from_the_leaving_atom": 175}, {"atoms": "Ge2–H13", "group": "H", "length_ang": 1.541, "bond_order": 0.94, "charge": -0.08, "angle_from_the_leaving_atom": 78}], "other_imaginary_modes_counted_as_real_per_cm": ["10i"]}, {"point": "intermediate 1", "what": "an intermediate with the bond broken and a new group on the centre", "molecules": "Ge₃H₇F + GeH₃⁻ + HF + 3 H₂O", "free_energy_at_25_C_kJ_per_mol": {"ωB97M-V": 158.3, "PBE0-D3(BJ)": 163.1, "r²SCAN-D4": 156.9, "LC-ωPBE-D3(BJ)": 180.9, "ωB97M-V in C-PCM": 154.9}, "energy_without_thermal_terms_by_ωB97M-V_kJ_per_mol": 91.7, "centre": "Ge2", "centre's_charge": 0.52, "centre's_neighbours": [{"atoms": "Ge2–Ge4", "group": "GeH₃, which leaves", "length_ang": 3.627, "bond_order": 0.08, "charge": -0.32}, {"atoms": "Ge2–Ge1", "group": "GeH₃", "length_ang": 2.441, "bond_order": 0.97, "charge": 0.28, "angle_from_the_leaving_atom": 79}, {"atoms": "Ge2–Ge3", "group": "GeH₃", "length_ang": 2.443, "bond_order": 0.97, "charge": 0.28, "angle_from_the_leaving_atom": 78}, {"atoms": "Ge2–F6", "group": "F", "length_ang": 1.918, "bond_order": 0.45, "charge": -0.62, "hydrogen_bonds_accepted": 1, "angle_from_the_leaving_atom": 168}, {"atoms": "Ge2–H13", "group": "H", "length_ang": 1.543, "bond_order": 0.94, "charge": -0.07, "angle_from_the_leaving_atom": 95}]}, {"point": "saddle 2", "what": "Between the two ends of its descents, H20 moves from F6 to O8 and H23 moves from O8 to Ge4.", "unstable_mode_per_cm": "1270i", "that_mode_mostly_changes": ["O8–H23", "Ge4–H23"], "free_energy_at_25_C_kJ_per_mol": {"ωB97M-V": 176.0, "PBE0-D3(BJ)": 174.8, "r²SCAN-D4": 162.1, "LC-ωPBE-D3(BJ)": 187.2, "ωB97M-V in C-PCM": 176.5}, "energy_without_thermal_terms_by_ωB97M-V_kJ_per_mol": 121.4, "centre": "Ge2", "centre's_charge": 0.58, "centre's_neighbours": [{"atoms": "Ge2–Ge4", "group": "GeH₃, which leaves", "length_ang": 3.762, "bond_order": 0.04, "charge": -0.09}, {"atoms": "Ge2–Ge1", "group": "GeH₃", "length_ang": 2.444, "bond_order": 0.96, "charge": 0.28, "angle_from_the_leaving_atom": 90}, {"atoms": "Ge2–Ge3", "group": "GeH₃", "length_ang": 2.446, "bond_order": 0.96, "charge": 0.27, "angle_from_the_leaving_atom": 80}, {"atoms": "Ge2–F5", "group": "F", "length_ang": 1.847, "bond_order": 0.55, "charge": -0.63, "hydrogen_bonds_accepted": 0, "angle_from_the_leaving_atom": 163}, {"atoms": "Ge2–H13", "group": "H", "length_ang": 1.543, "bond_order": 0.94, "charge": -0.09, "angle_from_the_leaving_atom": 65}], "other_changing_bonds": [{"atoms": "Ge4–H23", "length_ang": 1.866, "bond_order": 0.54}, {"atoms": "F6–H20", "length_ang": 1.396, "bond_order": 0.22}, {"atoms": "O8–H20", "length_ang": 1.05, "bond_order": 0.62}, {"atoms": "O8–H23", "length_ang": 1.241, "bond_order": 0.39}]}, "the products' complex"], "barrier_at_25_C_kJ_per_mol": {"ωB97M-V": 176.0, "PBE0-D3(BJ)": 174.8, "r²SCAN-D4": 163.2, "LC-ωPBE-D3(BJ)": 187.2, "ωB97M-V in C-PCM": 176.5}}, "net_reaction": {"about": "That bond's reaction with the neutral reagent, between separate molecules in the continuum with no explicit water, each at 1 mol/L but for water, which is pure. Against eight measured equilibria, ωB97M-V's net reactions are 28 kJ/mol (109%) too favourable for the four in which HF replaces a borate's OH, and 6 (47%) off on average for the rest. Against the NBS tables (Wagman et al., J. Phys. Chem. Ref. Data 11, Suppl. 2, 1982), ωB97M-V in SMD hydrates a lone HF 14 kJ/mol (43%) too weakly, and a water 4 kJ/mol (16%) too strongly, which by itself makes the side with HF too high.", "smiles": "F + [GeH3][GeH]([GeH3])[GeH3] >> [F][GeH]([GeH3])[GeH3] + [GeH4]", "free_energy_at_25_C_kJ_per_mol": {"ωB97M-V": -18.9, "PBE0-D3(BJ)": -3.6, "r²SCAN-D4": -17.3, "LC-ωPBE-D3(BJ)": -12.0, "CCSD(T)": -6.6, "ωB97M-V in C-PCM": -13.5}, "energy_without_thermal_terms_by_ωB97M-V_kJ_per_mol": -5.9}, "starts_in_the_search": 9701, "series": ["Ge–GeH₃, with H or GeH₃ on the centre, in which what changes is the number of GeH₃ groups on the centre", "GeH–GeH₃, with SiH₃ or GeH₃ on the centre, in which what changes is the number of GeH₃ groups on the centre", "MH with three M′H₃ groups, one of which leaves, in which what changes is the elements M and M′", "GeH(GeH₃)₂–GeH₃ with each etchant"], "structures_ang": {"the separate cluster": ["Ge -1.952 -0.707 1.010", "Ge -0.328 0.468 -0.377", "Ge 1.312 1.591 1.034", "Ge 0.790 -1.099 -1.873", "H -2.678 0.264 1.966", "H -1.239 -1.776 1.866", "H -3.017 -1.417 0.147", "H -1.069 1.530 -1.226", "H 0.633 2.601 1.985", "H 2.067 0.556 1.895", "H 2.350 2.356 0.183", "H 1.827 -0.380 -2.762", "H 1.528 -2.177 -1.052", "H -0.224 -1.810 -2.795"], "the reactants' complex": ["Ge 2.323 -0.820 1.851", "Ge 2.105 1.096 0.357", "Ge 0.931 2.915 1.476", "Ge 0.999 0.523 -1.739", "F -3.355 0.676 -0.235", "F -3.505 -0.253 -2.317", "O -0.461 -2.532 -0.119", "O -1.514 -0.441 1.296", "O -1.862 -2.427 -2.549", "H 3.504 -0.610 2.826", "H 1.046 -1.026 2.689", "H 2.588 -2.115 1.052", "H 3.536 1.584 0.014", "H -0.484 2.458 1.892", "H 1.679 3.362 2.751", "H 0.783 4.142 0.551", "H -0.532 0.522 -1.580", "H 1.439 -0.870 -2.236", "H 1.367 1.556 -2.828", "H -3.432 0.206 -1.301", "H -0.793 -1.755 0.399", "H 0.473 -2.339 -0.286", "H -0.847 0.237 1.482", "H -2.188 0.009 0.726", "H -2.444 -1.641 -2.465", "H -1.358 -2.456 -1.705"], "saddle 1": ["Ge 1.067 -1.935 0.527", "Ge 0.103 -0.346 -1.050", "Ge 1.218 -0.081 -3.207", "Ge 2.463 1.512 -0.098", "F 0.006 1.487 1.891", "F -1.373 -1.435 -1.637", "O -2.892 1.882 0.860", "O -1.580 -0.830 2.657", "O -3.205 -0.907 0.373", "H 0.165 -3.184 0.626", "H 1.267 -1.343 1.931", "H 2.441 -2.364 -0.026", "H -0.798 0.803 -0.592", "H 1.666 1.372 -3.449", "H 0.236 -0.494 -4.324", "H 2.451 -1.001 -3.265", "H 3.382 1.917 1.126", "H 3.512 0.631 -0.877", "H 2.580 2.837 -0.947", "H 0.683 1.371 1.175", "H -3.055 0.944 0.611", "H -1.958 1.888 1.125", "H -2.146 -0.466 3.354", "H -0.976 -0.100 2.427", "H -2.632 -1.003 1.167", "H -2.627 -1.152 -0.380"], "the products' complex": ["Ge 1.286 -1.229 -0.902", "Ge 1.978 0.625 0.523", "Ge 0.759 2.722 0.725", "Ge -1.134 1.457 -2.775", "F 0.527 -0.105 1.977", "F 3.319 1.292 -0.691", "O -1.902 -2.963 0.862", "O -1.968 -0.232 1.176", "O 0.305 -2.681 2.670", "H 1.971 -1.138 -2.283", "H -0.238 -1.239 -1.123", "H 1.681 -2.577 -0.260", "H 3.014 0.307 1.619", "H 1.276 3.778 -0.277", "H 0.935 3.291 2.152", "H -0.748 2.521 0.482", "H -1.191 0.397 -3.889", "H 0.301 1.568 -2.241", "H -1.581 2.818 -3.340", "H -2.083 1.049 -1.636", "H -1.493 -3.128 -0.001", "H -1.988 -1.978 0.908", "H -1.023 -0.124 1.467", "H -2.016 0.224 0.322", "H -0.441 -2.925 2.083", "H 0.455 -1.731 2.450"], "held point 1": ["Ge -0.224 1.438 3.293", "Ge -0.811 0.853 0.999", "Ge -1.053 -1.523 0.470", "Ge 3.239 -0.849 1.157", "F -2.534 1.486 0.782", "F -1.042 -2.350 -3.374", "O -0.588 -0.018 -2.902", "O 1.849 0.389 -1.737", "O -2.859 1.183 -1.949", "H 1.233 1.015 3.546", "H -0.370 2.956 3.511", "H -1.154 0.688 4.264", "H -0.078 1.694 -0.062", "H -1.142 -2.316 1.787", "H 0.137 -2.032 -0.354", "H -2.362 -1.709 -0.322", "H 4.353 -1.989 0.981", "H 2.409 -1.664 2.260", "H 4.082 -0.014 2.233", "H -0.854 -1.380 -3.149", "H 0.233 0.131 -2.370", "H -1.343 0.443 -2.459", "H 2.195 0.037 -0.871", "H 2.514 0.117 -2.388", "H -2.867 1.359 -0.986", "H -2.961 2.054 -2.362"], "intermediate 1": ["Ge -2.165 1.112 -0.172", "Ge -0.319 0.992 1.420", "Ge 1.812 -0.166 1.128", "Ge 1.198 2.882 -1.279", "F 0.835 -3.995 1.840", "F -1.103 -0.304 2.597", "O 0.906 -0.247 -2.667", "O -0.850 -1.963 -1.418", "O -1.051 -2.610 1.200", "H -1.658 1.139 -1.622", "H -3.097 -0.099 0.030", "H -2.961 2.404 0.102", "H -0.277 2.146 2.445", "H 2.934 0.838 0.809", "H 1.742 -1.222 0.016", "H 2.131 -0.872 2.463", "H 0.505 2.545 0.161", "H 2.325 3.790 -0.593", "H 0.195 4.105 -1.542", "H -1.102 -1.796 1.753", "H 1.792 -0.642 -2.643", "H 1.038 0.667 -2.308", "H -0.217 -1.308 -1.803", "H -1.719 -1.693 -1.749", "H -0.954 -2.301 0.261", "H 0.060 -3.400 1.572"], "saddle 2": ["Ge 0.301 3.206 2.635", "Ge 0.113 2.087 0.470", "Ge -1.838 0.672 0.053", "Ge 1.314 -1.132 2.001", "F -0.176 3.500 -0.684", "F -0.480 -3.576 -1.314", "O -1.524 -1.888 -2.955", "O 1.474 -2.158 -0.927", "O 0.666 -0.265 -2.720", "H 1.715 3.027 3.218", "H 0.016 4.711 2.450", "H -0.729 2.617 3.616", "H 1.443 1.547 -0.095", "H -2.903 0.958 1.129", "H -1.466 -0.818 0.095", "H -2.419 1.020 -1.332", "H 0.599 0.275 2.163", "H 0.465 -1.941 3.056", "H 2.609 -0.846 2.856", "H 0.649 -2.794 -1.064", "H -1.166 -2.596 -2.340", "H -1.589 -2.311 -3.824", "H 1.427 -1.751 0.244", "H 1.279 -1.378 -1.513", "H -0.181 -0.757 -2.872", "H 0.403 0.591 -2.348"]}, "run_times": ["search by a learned potential (OrbMol-v2) plus a model of solvation (26 atoms): 793 s on 32 vCPUs (AMD EPYC).", "convergence of saddles, with the descents to their ends, by B3LYP-D4 in C-PCM water, in PySCF, 5 runs (26 atoms): 1,046 to 3,644 s each on 16 vCPUs (AMD EPYC, Intel Xeon).", "relaxation of the lowest candidates by B3LYP-D4 in C-PCM water, in PySCF, 3 runs (26 atoms): 498 to 915 s each on 16 vCPUs (Intel Xeon).", "vibrations by B3LYP-D4 in C-PCM water, in PySCF, 6 runs (26 atoms): 524 to 860 s each on 32 vCPUs (AMD EPYC, Intel Xeon).", "search by a learned potential (OrbMol-v2) plus a model of solvation, 3 runs (11 to 14 atoms): 23 to 333 s each on 16 vCPUs (AMD EPYC).", "relaxation of the lowest candidates by B3LYP-D4 in C-PCM water, in PySCF (14 atoms): 34 s on 8 vCPUs (Intel Xeon).", "vibrations by B3LYP-D4 in C-PCM water, in PySCF (14 atoms): 192 s on 16 vCPUs (AMD EPYC).", "relaxation of the lowest candidates by B3LYP-D4 in C-PCM water, in PySCF, 4 runs (2 to 12 atoms): 12 to 118 s each on 4 vCPUs (AMD EPYC).", "vibrations by B3LYP-D4 in C-PCM water, in PySCF, 4 runs (2 to 12 atoms): 7 to 311 s each on 4 vCPUs (AMD EPYC).", "search by a learned potential (OrbMol-v2) plus a model of solvation, 2 runs (2 to 5 atoms): 11 to 15 s each on 4 vCPUs (AMD EPYC).", "def2-TZVPD single points in PySCF, in four functionals in SMD water, and in ωB97M-V also in C-PCM and a vacuum, 6 runs (26 atoms): 372 to 662 s each on 8 vCPUs (AMD EPYC).", "ωB97M-V/def2-QZVPPD single point in SMD water, in PySCF, 6 runs (26 atoms): 285 to 488 s each on 16 vCPUs (AMD EPYC).", "def2-TZVPD single points in PySCF, in four functionals in SMD water, and in ωB97M-V also in C-PCM and a vacuum, 5 runs (2 to 14 atoms): 11 to 184 s each on 4 vCPUs (AMD EPYC, Intel Xeon).", "ωB97M-V/def2-QZVPPD single point in SMD water, in PySCF (14 atoms): 102 s on 8 vCPUs (Intel Xeon).", "ωB97M-V/def2-QZVPPD single point in SMD water, in PySCF (12 atoms): 67 s on 4 vCPUs (AMD EPYC)."]}